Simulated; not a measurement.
{"formula": "Er5Mg24", "space_group": "I-43m", "property": "surface energy and work function", "of": {"face": "(2 1 1)", "terminations": ["Mg, with 2 Mg at 0.52 Å beneath it as cut", "Mg, with 2 Mg at 0.14 Å and 2 Mg at 0.71 Å beneath it as cut"]}, "method": {"name": "r²SCAN on a slab", "program": "our DFT code", "known_error": "In our r²SCAN tests, work functions were 0.2 eV too low on average and up to 0.7 (37 faces of 16 crystals), and five elements' mean surface energies within 21% of measurement; compounds' are untested."}, "notes": ["The surface stress is rough: in our test on one face of a metal, it went from 0.8 to 1.9 N/m with the mesh and the thickness.", "The cut parts a slightly buckled plane of atoms, and a face that ends in the whole plane can have very different values.", "The cut breaks 28.7 Mg–Mg (2.86 to 3.40 Å), 15.0 Er–Mg (3.21 to 3.64 Å) and 0.7 Er–Er (3.61 Å) bonds per nm², for the two new faces together.", "The slab's two sides differ, so its energy and stress are their means, and any pair of numbers is in the order of the terminations.", "The slab is bare and stoichiometric. A learned potential (PET-OMat) chose its cut and starting positions, from which r²SCAN relaxed it, with its middle held. A reconstruction may have been missed, and no other thickness was tried.", "The remaining notes are on the crystal's structure and ground state.", "Er is calculated as trivalent, with its 4f electrons held in the core, so their moment and levels are left out. Its PAW file is pslibrary's, regenerated with an added f projector that was set by agreement with VASP."], "structure": {"cell": {"a": 11.189}, "sites": [["Er", "2a", 0, 0, 0], ["Er", "8c", 0.1864, 0.1864, 0.1864], ["Mg", "24g", 0.0902, 0.0902, 0.7189], ["Mg", "24g", 0.1436, 0.1436, 0.467]], "relaxed_in": "r²SCAN", "starting_structure": "a calculated one from the Materials Project", "slab": {"atoms": 87, "thickness_A": 13.7, "surface_cell": {"a": 9.69, "b": 15.82, "gamma": 90.0}}}, "values": {"mean_surface_energy_J_per_m2": 0.93, "work_function_eV": [3.56, 3.59], "mean_tensile_surface_stress_averaged_over_directions_N_per_m": 0.7, "outer_atoms_move_out_from_slab_middle_A": [{"Mg": -0.1}, {"Mg": -0.4}]}, "ground_state": {"method": "r²SCAN", "program": "our DFT code", "energy_above_hull_meV_per_atom": 0, "magnetic_order_without_4f_moments": "none"}, "notes_on_the_results": {"notes": ["Another cut of this face gives 0.95 J/m², as the mean of its two sides."]}, "run_times": {"this_property": ["The learned potential PET-OMat, first guess at the structure, which DFT may not use (29 atoms): 8 s on 4 vCPUs (AMD EPYC).", "The learned potential PET-OMat, screening and relaxations of candidate slabs, 4 runs: from 46 s (at most 112 atoms, 1 face) to 2.6 min (at most 196 atoms, 4 faces) on 16 vCPUs, summing to 5.8 min.", "Our DFT code, r²SCAN relaxation in a fixed cell, 6 runs (cell with vacuum): from 43 s (58 atoms, 16 k-points, 4 steps) to 5.7 min (87 atoms, 12 k-points, 5 steps) on 16 vCPUs, summing to 15 min.", "Our DFT code, r²SCAN single point, 9 runs: from 65 s (58 atoms, 25 k-points, cell with vacuum) to 9.3 min (87 atoms, 24 k-points, cell with vacuum) on 16 vCPUs, summing to 33 min.", "Together these used 14 vCPU-hours.", "These runs were for 6 cuts of its faces together."]}}